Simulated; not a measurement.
{"series": "Crystals in I4/mmm with 1 La, 2 Ru and 2 X in the primitive cell: Hall coefficients", "what_changes": "the element X, and at times its site or the structure's type", "about": "These values are gathered from the members' own records, and the series may have further members that aren't given here. A pair of members is compared in the methods that have both. The methods disagree on it if two put it in opposite orders, each by more than any stated margin, and it's otherwise too close to tell if one is within that margin. Signs are counted likewise. A percentage is null where the mean size is within the margin. Agreement between methods doesn't show that they're right.", "quantities": [{"quantity": "the mean weak-field Hall coefficient at 295 K, for equal mean free paths, in 1e-10 m³/C", "methods_and_checks": ["Plane-wave PAW DFT, on perfect crystals at zero pressure, some of which may really be disordered, or stable only at another pressure or temperature. The main method is r²SCAN. Every method takes the main one's 0 K lattice. The transport is semiclassical, and the scattering isn't calculated: all states are assumed to have equal paths. The mean is a third of the Hall tensor's trace, and is negative for electrons. Our Hall coefficients missed their lab check, which was fixed beforehand for equal paths. In 15 nonmagnetic compounds at room temperature, two of them silicides and none an aluminide, the main method's differed from the measured ones by a median 59%, with one sign wrong, and 5 of 14 elements' signs were wrong too. For equal times the compounds' differed by 57%, with no sign wrong. With the phonons' own scattering they differed by 39%, with no sign wrong, in the 14 that gave a value. Most of the measurements are of films or were read off figures, and three doubtful ones were left out. Other studies of three of our worst misses, which we looked for only afterwards, differ from those used by up to tenfold and lie nearer to ours, so these figures may overstate our errors up to twofold."], "members": [{"member": "LaRu2Si2 (I4/mmm)", "note": "In r²SCAN its ρλ differs 2.4-fold between directions, so a polycrystal's Hall coefficient can lie far from this mean.", "r²SCAN": 2.79, "PBEsol": 2.75, "LAK": 2.5, "HSE06": 2.65, "r²SCAN with spin–orbit coupling": 2.93}, {"member": "LaRu2P2 (I4/mmm)", "note": "In r²SCAN its bands' parts of the mean Hall coefficient for equal paths nearly cancel, so unequal scattering could change even its sign.", "r²SCAN": -0.304, "PBEsol": -0.146, "LAK": -0.311, "HSE06": -0.252, "r²SCAN with spin–orbit coupling": -0.332}, {"member": "LaRu2Ge2 (I4/mmm)", "note": "In r²SCAN its ρλ differs 2.5-fold between directions, so a polycrystal's Hall coefficient can lie far from this mean.", "r²SCAN": 2.71, "PBEsol": 2.71, "LAK": 2.37, "HSE06": 2.29, "r²SCAN with spin–orbit coupling": 2.77}, {"member": "LaRu2As2 (I4/mmm)", "note": "In r²SCAN its bands' parts of the mean Hall coefficient for equal paths nearly cancel, so unequal scattering could change even its sign. In r²SCAN its ρλ differs 2.4-fold between directions, so a polycrystal's Hall coefficient can lie far from this mean.", "r²SCAN": -0.486, "PBEsol": -0.593, "LAK": -0.352, "HSE06": -0.19, "r²SCAN with spin–orbit coupling": -0.484}], "agreement": {"margin": 0.05, "all methods": {"on_each_member's_sign": {"agree": 4, "disagree": 0}, "on_each_pair's_order": {"agree": 4, "disagree": 1, "too_close_to_tell": 1}}, "PBEsol against r²SCAN": {"on_each_member's_sign": {"agree": 4, "disagree": 0}, "on_each_pair's_order": {"agree": 5, "disagree": 0, "too_close_to_tell": 1}, "mean_difference": 0.00275, "mean_absolute_difference_as_percent_of_the_mean_size": 4.8, "mean_absolute_difference_in_changes_between_members_as_percent_of_their_mean_size": 6.5}, "LAK against r²SCAN": {"on_each_member's_sign": {"agree": 4, "disagree": 0}, "on_each_pair's_order": {"agree": 5, "disagree": 0, "too_close_to_tell": 1}, "mean_difference": -0.126, "mean_absolute_difference_as_percent_of_the_mean_size": 12.3, "mean_absolute_difference_in_changes_between_members_as_percent_of_their_mean_size": 13.3}, "HSE06 against r²SCAN": {"on_each_member's_sign": {"agree": 4, "disagree": 0}, "on_each_pair's_order": {"agree": 5, "disagree": 1}, "mean_difference": -0.053, "mean_absolute_difference_as_percent_of_the_mean_size": 14.4, "mean_absolute_difference_in_changes_between_members_as_percent_of_their_mean_size": 18.2}, "r²SCAN with spin–orbit coupling against r²SCAN": {"on_each_member's_sign": {"agree": 4, "disagree": 0}, "on_each_pair's_order": {"agree": 6, "disagree": 0}, "mean_difference": 0.0435, "mean_absolute_difference_as_percent_of_the_mean_size": 3.7, "mean_absolute_difference_in_changes_between_members_as_percent_of_their_mean_size": 4.4}}}, {"quantity": "the mean weak-field Hall coefficient at 295 K, for equal relaxation times, in 1e-10 m³/C", "methods_and_checks": ["Plane-wave PAW DFT, on perfect crystals at zero pressure, some of which may really be disordered, or stable only at another pressure or temperature. The main method is r²SCAN. Every method takes the main one's 0 K lattice. The transport is semiclassical, and the scattering isn't calculated: all states are assumed to have equal times. The mean is a third of the Hall tensor's trace, and is negative for electrons. Our Hall coefficients missed their lab check, which was fixed beforehand for equal paths. In 15 nonmagnetic compounds at room temperature, two of them silicides and none an aluminide, the main method's differed from the measured ones by a median 59%, with one sign wrong, and 5 of 14 elements' signs were wrong too. For equal times the compounds' differed by 57%, with no sign wrong. With the phonons' own scattering they differed by 39%, with no sign wrong, in the 14 that gave a value. Most of the measurements are of films or were read off figures, and three doubtful ones were left out. Other studies of three of our worst misses, which we looked for only afterwards, differ from those used by up to tenfold and lie nearer to ours, so these figures may overstate our errors up to twofold."], "members": [{"member": "LaRu2Si2 (I4/mmm)", "note": "In r²SCAN its ρλ differs 2.4-fold between directions, so a polycrystal's Hall coefficient can lie far from this mean.", "r²SCAN": 4.23, "PBEsol": 4.26, "LAK": 4.09, "HSE06": 3.94, "r²SCAN with spin–orbit coupling": 4.47}, {"member": "LaRu2P2 (I4/mmm)", "note": "In r²SCAN its bands' parts of the mean Hall coefficient for equal paths nearly cancel, so unequal scattering could change even its sign.", "r²SCAN": -0.21, "PBEsol": -0.284, "LAK": -0.144, "HSE06": -0.024, "r²SCAN with spin–orbit coupling": -0.193}, {"member": "LaRu2Ge2 (I4/mmm)", "note": "In r²SCAN its ρλ differs 2.5-fold between directions, so a polycrystal's Hall coefficient can lie far from this mean.", "r²SCAN": 3.81, "PBEsol": 3.77, "LAK": 3.61, "HSE06": 3.44, "r²SCAN with spin–orbit coupling": 3.93}, {"member": "LaRu2As2 (I4/mmm)", "note": "In r²SCAN its bands' parts of the mean Hall coefficient for equal paths nearly cancel, so unequal scattering could change even its sign. In r²SCAN its ρλ differs 2.4-fold between directions, so a polycrystal's Hall coefficient can lie far from this mean.", "r²SCAN": -0.12, "PBEsol": -0.217, "LAK": 0.215, "HSE06": 0.638, "r²SCAN with spin–orbit coupling": -0.069}], "agreement": {"margin": 0.05, "all methods": {"on_each_member's_sign": {"agree": 2, "disagree": 1, "too_close_to_tell": 1}, "on_each_pair's_order": {"agree": 6, "disagree": 0}}, "PBEsol against r²SCAN": {"on_each_member's_sign": {"agree": 4, "disagree": 0}, "on_each_pair's_order": {"agree": 6, "disagree": 0}, "mean_difference": -0.0453, "mean_absolute_difference_as_percent_of_the_mean_size": 2.9, "mean_absolute_difference_in_changes_between_members_as_percent_of_their_mean_size": 2.4}, "LAK against r²SCAN": {"on_each_member's_sign": {"agree": 3, "disagree": 1}, "on_each_pair's_order": {"agree": 6, "disagree": 0}, "mean_difference": 0.0152, "mean_absolute_difference_as_percent_of_the_mean_size": 8.9, "mean_absolute_difference_in_changes_between_members_as_percent_of_their_mean_size": 10.5}, "HSE06 against r²SCAN": {"on_each_member's_sign": {"agree": 2, "disagree": 1, "too_close_to_tell": 1}, "on_each_pair's_order": {"agree": 6, "disagree": 0}, "mean_difference": 0.071, "mean_absolute_difference_as_percent_of_the_mean_size": 19.2, "mean_absolute_difference_in_changes_between_members_as_percent_of_their_mean_size": 22.4}, "r²SCAN with spin–orbit coupling against r²SCAN": {"on_each_member's_sign": {"agree": 4, "disagree": 0}, "on_each_pair's_order": {"agree": 6, "disagree": 0}, "mean_difference": 0.107, "mean_absolute_difference_as_percent_of_the_mean_size": 5.1, "mean_absolute_difference_in_changes_between_members_as_percent_of_their_mean_size": 4.3}}}, {"quantity": "the transverse magnetoresistance at 295 K, in 10 T and for a path of 10 nm, in %", "methods_and_checks": ["Plane-wave PAW DFT, on perfect crystals at zero pressure, some of which may really be disordered, or stable only at another pressure or temperature. The main method is r²SCAN. Every method takes the main one's 0 K lattice. The transport is semiclassical, and the scattering isn't calculated: all states are assumed to have equal paths. It's a mean over three axes at right angles, and has no lab check."], "members": [{"member": "LaRu2Si2 (I4/mmm)", "r²SCAN": 0.55, "PBEsol": 0.59, "LAK": 0.57, "HSE06": 0.58, "r²SCAN with spin–orbit coupling": 0.46}, {"member": "LaRu2P2 (I4/mmm)", "r²SCAN": 0.38, "PBEsol": 0.44, "LAK": 0.34, "HSE06": 0.34, "r²SCAN with spin–orbit coupling": 0.35}, {"member": "LaRu2Ge2 (I4/mmm)", "r²SCAN": 0.52, "PBEsol": 0.54, "LAK": 0.53, "HSE06": 0.55, "r²SCAN with spin–orbit coupling": 0.45}, {"member": "LaRu2As2 (I4/mmm)", "r²SCAN": 0.46, "PBEsol": 0.49, "LAK": 0.49, "HSE06": 0.51, "r²SCAN with spin–orbit coupling": 0.43}], "agreement": {"margin": 0.01, "all methods": {"on_each_member's_sign": {"agree": 4, "disagree": 0}, "on_each_pair's_order": {"agree": 5, "disagree": 0, "too_close_to_tell": 1}}, "PBEsol against r²SCAN": {"on_each_member's_sign": {"agree": 4, "disagree": 0}, "on_each_pair's_order": {"agree": 6, "disagree": 0}, "mean_difference": 0.0375, "mean_absolute_difference_as_percent_of_the_mean_size": 7.9, "mean_absolute_difference_in_changes_between_members_as_percent_of_their_mean_size": 22.8}, "LAK against r²SCAN": {"on_each_member's_sign": {"agree": 4, "disagree": 0}, "on_each_pair's_order": {"agree": 6, "disagree": 0}, "mean_difference": 0.005, "mean_absolute_difference_as_percent_of_the_mean_size": 5.2, "mean_absolute_difference_in_changes_between_members_as_percent_of_their_mean_size": 38.6}, "HSE06 against r²SCAN": {"on_each_member's_sign": {"agree": 4, "disagree": 0}, "on_each_pair's_order": {"agree": 6, "disagree": 0}, "mean_difference": 0.0175, "mean_absolute_difference_as_percent_of_the_mean_size": 7.9, "mean_absolute_difference_in_changes_between_members_as_percent_of_their_mean_size": 47.4}, "r²SCAN with spin–orbit coupling against r²SCAN": {"on_each_member's_sign": {"agree": 4, "disagree": 0}, "on_each_pair's_order": {"agree": 5, "disagree": 0, "too_close_to_tell": 1}, "mean_difference": -0.055, "mean_absolute_difference_as_percent_of_the_mean_size": 11.5, "mean_absolute_difference_in_changes_between_members_as_percent_of_their_mean_size": 38.6}}}]}